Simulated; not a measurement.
{"formula": "FeZnSb2", "space_group": "P-3m1", "property": "orbital make-up of the electronic states", "method": {"name": "r²SCAN, with Löwdin's projections of the states", "program": "our DFT code", "known_error": "In our tests on 61 crystals, our DFT code and VASP agreed within 0.05 eV on a centre and 1 point on a share nine times in ten, but another choice of orbitals often changes a share by 10 to 60% of itself, and typically moves a centre by 0.1 eV, or by 0.3 for an early metal's d and 0.7 for a metal's p."}, "notes": ["Our DFT code projects the states on free atoms' orbitals, made orthogonal by Löwdin's method, and our own script averages over energy, so counts and shares are approximate.", "A shell's centre is the mean energy of the middle 80% of its filled states, over all its element's atoms, and its marks are the means around their 10% and 90% points. Its count includes its share of the bonds, so a formally empty shell has one too.", "In our tests against measurement (in arXiv:1505.05245 and arXiv:2007.11150), r²SCAN put the d states of Zn and Cd 1.6 to 3.2 eV too high.", "Energies are from the Fermi level, and states are counted down to −12 eV, or −17 for Zn 3d, Sb 5s and Sb 5p. A shell may have gaps between its marks, so its centre is a mean and needn't be a level. Weight in a distant band can pull a mark far out, and the centre too.", "Densities of states are of both spins, and are converged to about 5%, except beside narrow peaks and in dips. Those at the Fermi level are averaged over about 0.1 eV, so beside a steep edge they take in its tail.", "The rest of the states lies in shells that aren't named, such as most elements' outer s, or in no orbital, as between the atoms. Most metals' empty p shells aren't projected on, so their neighbours' counts and shares take in part of that weight.", "These states are calculated without spin–orbit coupling, which would split Sb 5p.", "The remaining notes are on the crystal's structure and ground state.", "r²SCAN puts the magnetic metals Cr, Fe and Co too low in energy beside many of their compounds, so one that has been made can seem unstable, most of all where that element is among its competing phases.", "A non-collinear magnetic order, of which none was calculated, may be lower.", "r²SCAN can give a metal moments that are too large, or that the real one lacks, and can choose the wrong order."], "caution": "The crystal's structure or ground state is in some doubt; see the notes after the results.", "structure": {"cell": {"a": 4.291, "c": 5.183}, "sites": [["Fe", "1a", 0, 0, 0], ["Zn", "1b", 0, 0, 0.5], ["Sb", "2d", "1/3", "2/3", 0.2156]], "relaxed_in": "r²SCAN", "starting_structure": "a calculated one from the Materials Project"}, "values": {"filled_shells": {"Fe 3d": {"electrons_per_atom": 6.8, "centre_eV": -2.96, "lower_mark_eV": -4.6, "upper_mark_eV": -0.9}, "Zn 3d": {"electrons_per_atom": 10.0, "centre_eV": -7.79, "lower_mark_eV": -7.9, "upper_mark_eV": -7.6}, "Sb 5s": {"electrons_per_atom": 1.8, "centre_eV": -9.72, "lower_mark_eV": -11.7, "upper_mark_eV": -4.2}, "Sb 5p": {"electrons_per_atom": 3.7, "centre_eV": -3.55, "lower_mark_eV": -7.0, "upper_mark_eV": -1.0}}, "states_at_the_fermi_level_per_eV_per_atom": 0.56, "mean_states_per_eV_per_atom_in_ranges_from_the_fermi_level": {"−1.5 to 0 eV": 0.51, "−0.3 to 0 eV": 0.39, "0 to 0.3 eV": 0.69, "0 to 1.5 eV": 0.64}, "shares_at_the_fermi_level_percent": {"Fe 3d": 49, "Sb 5p": 33, "Sb 5s": 4, "the rest": 13}, "states_at_the_fermi_level_per_eV_per_atom_of_its_element": {"Fe 3d": 1.09, "Zn 3d": 0.011, "Sb 5s": 0.048, "Sb 5p": 0.37}}, "ground_state": {"method": "r²SCAN", "program": "our DFT code", "energy_above_hull_meV_per_atom": 150, "magnetic_order": "antiferromagnetic"}, "notes_on_the_results": {"notes": ["Within 1.5 eV of the Fermi level the density of states, per eV and atom and averaged over about 0.1 eV, is highest (0.75) at +0.75 eV. Within 1.5 eV of the Fermi level it is lowest (0.28) at −0.35 eV.", "The remaining notes are on the crystal's structure and ground state.", "In its magnetic order, a distortion strains the crystal by up to 0.8%, which is averaged out in the structure that is given."]}, "run_times": {"this_property": ["Our DFT code, r²SCAN single point with density of states (8 atoms, 10×10×10 k-mesh, 18×18×18 k-mesh for the density of states, spin-polarised): 2.1 min on 16 vCPUs (AMD EPYC)."]}}